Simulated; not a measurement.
{"formula": "K6Po2Se", "space_group": "Immm", "property": "spin–orbit splittings at the band edges", "method": {"name": "r²SCAN with spin–orbit coupling", "program": "dft", "known_error": "In our tests on 11 semiconductors with no atom heavier than tellurium, r²SCAN's split-off energies were typically 5% under the measured ones (in Carrier and Wei, arXiv:cond-mat/0403409), while its gaps are usually too narrow, and its spin splittings have had only one test against measurement (Sakano et al., arXiv:1205.3005)."}, "notes": ["The bands, and so the gap, were made self-consistent with spin–orbit coupling, with no atom moved.", "The crystal has an inversion, which with time reversal keeps every level twofold, so no band's spins are split.", "Coordinates of k are in the reciprocal axes of the conventional cell.", "The remaining notes are on the crystal's structure and ground state.", "Nearly all the compounds of Po from which the hull is built are copies of like elements' compounds, so a missing competing phase is likelier than usual.", "Without spin–orbit coupling, the gap in r²SCAN+rVV10 of a compound of Pb, Bi or Po can be far wider than the real one, as it is in PbTe and Bi₂Te₃.", "With spin–orbit coupling a gap in r²SCAN+rVV10 is usually too narrow, so it needn't be nearer the real one than the gap without."], "structure": {"cell": {"a": 5.705, "b": 8.096, "c": 17.062}, "sites": [["K", "4g", 0, 0.2694, 0], ["K", "8l", 0, 0.2403, 0.3409], ["Po", "4i", 0, 0, 0.165], ["Se", "2c", 0.5, 0.5, 0]], "relaxed_in": "r²SCAN+rVV10", "starting_structure": "a guess, made by putting other elements into another crystal's structure, with its cell estimated from like compounds, by learned potentials and a fit to DFT's volumes"}, "values": {"r²SCAN_gap_without_the_coupling_eV": 2.09, "r²SCAN_gap_with_the_coupling_eV": 1.56, "valence_top_at": "near k = (0, 0.36, 0.99)", "conduction_bottom_at": "Γ", "valence_spin_splitting_meV": 0, "valence_spin_splitting_coefficient_α_eV_Å": 0, "conduction_spin_splitting_meV": 0, "conduction_spin_splitting_coefficient_α_eV_Å": 0}, "ground_state": {"method": "r²SCAN+rVV10", "program": "dft", "energy_above_hull_meV_per_atom": 13, "magnetic_order": "none"}, "notes_on_the_results": {"notes": ["Without the coupling, the valence edge at the zone-boundary point k = (0, 0, 1) has three levels within 147 meV. With it, the second pair of levels there lies 65 meV lower than the first, and the third 392 meV lower. The closest fit to one threefold level has a split-off energy of 342 meV. That doesn't count as a value, since without the coupling another level lies only 20 meV beyond them, and may be among those pairs.", "Without the coupling, the conduction edge isn't a threefold level that lies clear of the other bands, so it gets no split-off energy."]}, "run_times": {"this_property": ["r²SCAN single point, 2 runs (9 atoms): 6 s (24 k-points) and 18 s (120 k-points) on 4 vCPUs (Intel Xeon).", "r²SCAN single point with band energies, 2 runs (9 atoms, 24 k-points): 15 s (bands at 15 k-points) and 26 s (bands at 58 k-points) on 4 vCPUs (Intel Xeon).", "r²SCAN+SOC single point with band energies (9 atoms, 24 k-points, with a search for the band edges over many further k-points): 2.4 min on 16 vCPUs (Intel Xeon).", "Together these used 43 vCPU-minutes."]}}